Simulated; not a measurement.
{"formula": "CsAuAmSe3", "space_group": "Cmcm", "property": "electric field gradients and quadrupole couplings", "method": {"name": "r²SCAN+rVV10", "program": "dft", "known_error": "These runs use the DFT code's usual PAW data, as the ground state did."}, "notes": ["The gradients are for atoms at rest. Vzz is the tensor's principal value of largest size. A coupling is the size of eQVzz/h, for the isotope's tabulated quadrupole moment Q (Stone, IAEA, INDC(NDS)-0833, 2021). A site's number counts its element's sites in the structure's order.", "Spin–orbit coupling is left out, which can move the gradients at and beside Au and Am. In our tests it moved some heavy elements' by next to nothing, and Bi's in Bi₂Se₃ by over half.", "The gradients are those of the magnetic state, whose order, uneven filling of the orbitals or slight distortion can give a site a gradient or an asymmetry that the structure's symmetry forbids. Where it makes a site's atoms differ, the largest is given. An NQR line leaves out the hyperfine field of that order, which would split it.", "The remaining notes are on the crystal's structure and ground state.", "Nearly all the compounds of Am from which the hull is built are copies of like elements' compounds, so a missing competing phase is likelier than usual.", "A partly filled 5f shell has several states in r²SCAN, and a calculation can end in one that is up to 0.1 eV per atom above the lowest, with another gap and another ranking of the magnetic orders. In our tests against measurement, r²SCAN bound trivalent americium too weakly, by about 0.8 eV for each Am atom, and tetravalent by 0.4. So it can make americium divalent where it really isn't.", "The ground state's moments on americium are the spins alone, without the orbital moments that spin–orbit coupling brings. In trivalent americium, the usual kind, the orbital moment cancels the spin, so americium may really have no moment.", "r²SCAN puts the filled 5f levels of americium too high and the empty ones too low, which can close a gap.", "r²SCAN+rVV10 can give a metal moments that are too large, or that the real one lacks, and can choose the wrong order."], "caution": "Some of these results are doubtful; see the notes after them.", "values": {"sites": {"Cs": {"Vzz_1e21_V_per_m2": 6.0, "asymmetry": 0.57, "isotope": "133Cs", "quadrupole_coupling_size_MHz": 0.498, "highest_NQR_line_MHz": 0.103}, "Au": {"Vzz_1e21_V_per_m2": -10.6, "asymmetry": 0.03, "Vzz_axis": "along c", "isotope": "197Au", "quadrupole_coupling_size_MHz": 140, "highest_NQR_line_MHz": 70.0}, "Am": {"Vzz_1e21_V_per_m2": null}, "Se1": {"Vzz_1e21_V_per_m2": 14.6, "asymmetry": 0.93}, "Se2": {"Vzz_1e21_V_per_m2": 16.0, "asymmetry": 0.07}}}, "structure": {"cell": {"a": 4.206, "b": 15.74, "c": 10.769}, "sites": [["Cs", "4c", 0, 0.2555, 0.25], ["Au", "4c", 0, 0.5483, 0.25], ["Am", "4a", 0, 0, 0], ["Se", "4c", 0, 0.9411, 0.25], ["Se", "8f", 0, 0.3777, 0.5418]], "relaxed_in": "r²SCAN+rVV10", "starting_structure": "a guess, made by putting other elements into another crystal's structure, with its cell estimated from like compounds, by learned potentials and a fit to DFT's volumes"}, "ground_state": {"method": "r²SCAN+rVV10", "program": "dft", "energy_above_hull_meV_per_atom": 35, "magnetic_order": "antiferromagnetic", "kind_of_order_is_decided_in_this_method": false}, "notes_on_the_results": {"notes": ["In 10²¹ V/m², Vzz comes out as +8.41 (asymmetry 0.19) at Am. That isn't given as a value, since the f shell may be partly filled, and this calculation can't be relied on for which of its orbitals are filled.", "By Löwdin's projections in the DFT code, Au's d orbitals hold 9.62 electrons, and dxy + dx²−y² − (dxz + dyz)/2 − dz² is +0.10, with z along the axis of Vzz. These counts move charge from anions to cations, so they compare only between sites with like neighbours, and to about 0.03 electron. A positive imbalance makes Vzz more positive, but uneven p orbitals, which aren't counted, often outweigh it.", "The gradient at Au is less sure than the known error says. Those of linear gold(I) were 11 to 38% too small, and those of square-planar gold(III) up to 1.9 mm/s off, most of all where the measured one is near zero.", "At Cs, Se1 and Se2, a coarser mesh of k-points may change the gradient by up to a quarter, or by 0.04 × 10²¹ V/m² where it is small.", "Where the asymmetry is near 1, Vzz's sign and axis say little.", "The remaining notes are on the crystal's structure and ground state.", "The magnetic order is undecided, since the lowest states are too close to rank with confidence."]}, "run_times": {"this_property": ["r²SCAN+rVV10 single point with electric field gradients (24 atoms, 264 k-points, spin-polarised): 4.0 min on 16 vCPUs (Intel Xeon).", "r²SCAN+rVV10 single point with electric field gradients on a coarser k-mesh as a check (24 atoms, 144 k-points, spin-polarised): 2.6 min on 16 vCPUs (Intel Xeon).", "r²SCAN+rVV10 single point (24 atoms, 144 k-points, spin-polarised): 6.7 min on 16 vCPUs (Intel Xeon).", "Together these used 3.5 vCPU-hours."]}}